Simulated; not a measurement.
{"formula": "Fe3Al2Si4", "space_group": "Cmcm", "property": "shifts of the vibrations at Γ with pressure", "method": {"name": "harmonic modes at Γ, from force constants by perturbation theory in r²SCAN, in cells with 2% less and more volume, with the shape and atoms relaxed", "program": "The DFT code, with our own scripts for the modes and their slopes", "known_error": "In our only test on a metal, Sb, the slope was nearly twice the measured one, while in 14 insulators without moments, half of 62 measured slopes, all under 10 cm⁻¹ per GPa, were met within 0.4."}, "notes": ["A Grüneisen parameter is −d ln ν/d ln V, and a slope is that times the frequency over the bulk modulus, both at zero pressure and 0 K.", "In our tests, two codes' Grüneisen parameters differed by up to 0.15 for lines above 170 cm⁻¹, and mostly by up to 0.4 for those from 90 to 150, and none under 90 was compared. For a line near 90 cm⁻¹ that pressure softens fast, they were −5.9 and −4.4.", "The k-points can move a metal's low modes far: in our tests a denser mesh raised one by half in one metal, and made a large imaginary one real in another.", "The remaining notes are on the crystal's structure and ground state.", "r²SCAN puts the magnetic metals Cr, Fe and Co too low in energy beside many of their compounds, so one that has been made can seem unstable, most of all where that element is among its competing phases."], "caution": "Some of these results are doubtful; see the notes after them.", "values": {"highest_mode_slope_cm-1_per_GPa": 4.2, "highest_mode_gruneisen_parameter": 1.67, "least_gruneisen_parameter_of_modes_from_50_cm-1": 0.87, "modes": [{"frequency_cm-1": 125, "symmetry": "B1u", "allowed_in": "infrared", "gruneisen_parameter": 2.2, "slope_cm-1_per_GPa": 1.5, "kinetic_energy_and_motion": "Si 56%, Fe 24%, Al 21%"}, {"frequency_cm-1": 140, "symmetry": "Au", "allowed_in": "neither Raman nor infrared", "gruneisen_parameter": 2.2, "slope_cm-1_per_GPa": 1.7, "kinetic_energy_and_motion": "Fe 63%, Si 24%"}, {"frequency_cm-1": 151, "symmetry": "Ag", "allowed_in": "Raman", "gruneisen_parameter": 1.3, "slope_cm-1_per_GPa": 1.0, "kinetic_energy_and_motion": "Fe 55%, Si 36%"}, {"frequency_cm-1": 152, "symmetry": "B1g", "allowed_in": "Raman", "gruneisen_parameter": 1.4, "slope_cm-1_per_GPa": 1.2, "kinetic_energy_and_motion": "Fe 60%, Si 28%"}, {"frequency_cm-1": 162, "symmetry": "B3g", "allowed_in": "Raman", "gruneisen_parameter": 1.5, "slope_cm-1_per_GPa": 1.3, "kinetic_energy_and_motion": "Si 75%, Al 18%"}, {"frequency_cm-1": 181, "symmetry": "B2g", "allowed_in": "Raman", "gruneisen_parameter": 2.32, "slope_cm-1_per_GPa": 2.2, "kinetic_energy_and_motion": "Fe 90%"}, {"frequency_cm-1": 192, "symmetry": "B1u", "allowed_in": "infrared", "gruneisen_parameter": 1.91, "slope_cm-1_per_GPa": 1.9, "kinetic_energy_and_motion": "Al 70%, Fe 17%"}, {"frequency_cm-1": 197, "symmetry": "B1g", "allowed_in": "Raman", "gruneisen_parameter": 1.78, "slope_cm-1_per_GPa": 1.8, "kinetic_energy_and_motion": "Fe 75%"}, {"frequency_cm-1": 220, "symmetry": "B1u", "allowed_in": "infrared", "gruneisen_parameter": 0.87, "slope_cm-1_per_GPa": 1.0, "kinetic_energy_and_motion": "Si 68%, Fe 17%"}, {"frequency_cm-1": 220, "symmetry": "B3u", "allowed_in": "infrared", "gruneisen_parameter": 1.76, "slope_cm-1_per_GPa": 2.0, "kinetic_energy_and_motion": "Fe 84%, Si 16%"}, {"frequency_cm-1": 225, "symmetry": "B3g", "allowed_in": "Raman", "gruneisen_parameter": 1.22, "slope_cm-1_per_GPa": 1.4, "kinetic_energy_and_motion": "Si 55%, Fe 44%"}, {"frequency_cm-1": 235, "symmetry": "B2u", "allowed_in": "infrared", "gruneisen_parameter": 1.29, "slope_cm-1_per_GPa": 1.6, "kinetic_energy_and_motion": "Si 49%, Fe 41%"}, {"frequency_cm-1": 243, "symmetry": "B1g", "allowed_in": "Raman", "gruneisen_parameter": 1.84, "slope_cm-1_per_GPa": 2.4, "kinetic_energy_and_motion": "Si 52%, Fe 26%, Al 21%"}, {"frequency_cm-1": 245, "symmetry": "B3g", "allowed_in": "Raman", "gruneisen_parameter": 1.49, "slope_cm-1_per_GPa": 1.9, "kinetic_energy_and_motion": "Fe 68%, Si 27%"}, {"frequency_cm-1": 254, "symmetry": "B3u", "allowed_in": "infrared", "gruneisen_parameter": 2.07, "slope_cm-1_per_GPa": 2.8, "kinetic_energy_and_motion": "Si 54%, Al 24%, Fe 22%; stretches Fe–Si"}, {"frequency_cm-1": 265, "symmetry": "B1u", "allowed_in": "infrared", "gruneisen_parameter": 1.68, "slope_cm-1_per_GPa": 2.4, "kinetic_energy_and_motion": "Si 69%, Fe 30%; stretches Fe–Si"}, {"frequency_cm-1": 266, "symmetry": "B2u", "allowed_in": "infrared", "gruneisen_parameter": 1.75, "slope_cm-1_per_GPa": 2.5, "kinetic_energy_and_motion": "Al 72%, Fe 21%"}, {"frequency_cm-1": 278, "symmetry": "B2g", "allowed_in": "Raman", "gruneisen_parameter": 1.59, "slope_cm-1_per_GPa": 2.3, "kinetic_energy_and_motion": "Al 89%"}, {"frequency_cm-1": 285, "symmetry": "Ag", "allowed_in": "Raman", "gruneisen_parameter": 1.79, "slope_cm-1_per_GPa": 2.7, "kinetic_energy_and_motion": "Si 48%, Fe 30%, Al 22%"}, {"frequency_cm-1": 287, "symmetry": "B1u", "allowed_in": "infrared", "gruneisen_parameter": 1.76, "slope_cm-1_per_GPa": 2.7, "kinetic_energy_and_motion": "Fe 69%, Si 20%; stretches Fe–Si"}, {"frequency_cm-1": 289, "symmetry": "B2u", "allowed_in": "infrared", "gruneisen_parameter": 1.67, "slope_cm-1_per_GPa": 2.5, "kinetic_energy_and_motion": "Si 46%, Fe 31%, Al 22%"}, {"frequency_cm-1": 289, "symmetry": "B3g", "allowed_in": "Raman", "gruneisen_parameter": 1.95, "slope_cm-1_per_GPa": 3.0, "kinetic_energy_and_motion": "Fe 54%, Si 32%; stretches Fe–Si"}, {"frequency_cm-1": 293, "symmetry": "Au", "allowed_in": "neither Raman nor infrared", "gruneisen_parameter": 1.73, "slope_cm-1_per_GPa": 2.7, "kinetic_energy_and_motion": "Al 52%, Fe 32%, Si 16%"}, {"frequency_cm-1": 305, "symmetry": "B3g", "allowed_in": "Raman", "gruneisen_parameter": 1.23, "slope_cm-1_per_GPa": 2.0, "kinetic_energy_and_motion": "Fe 56%, Al 23%, Si 20%"}, {"frequency_cm-1": 310, "symmetry": "B2u", "allowed_in": "infrared", "gruneisen_parameter": 1.8, "slope_cm-1_per_GPa": 3.0, "kinetic_energy_and_motion": "Fe 54%, Si 29%, Al 17%; stretches Fe–Si"}, {"frequency_cm-1": 315, "symmetry": "Ag", "allowed_in": "Raman", "gruneisen_parameter": 1.48, "slope_cm-1_per_GPa": 2.5, "kinetic_energy_and_motion": "Fe 85%"}, {"frequency_cm-1": 323, "symmetry": "B1u", "allowed_in": "infrared", "gruneisen_parameter": 1.52, "slope_cm-1_per_GPa": 2.6, "kinetic_energy_and_motion": "Fe 73%"}, {"frequency_cm-1": 324, "symmetry": "B3u", "allowed_in": "infrared", "gruneisen_parameter": 1.71, "slope_cm-1_per_GPa": 2.9, "kinetic_energy_and_motion": "Si 71%, Al 16%"}, {"frequency_cm-1": 324, "symmetry": "B3g", "allowed_in": "Raman", "gruneisen_parameter": 1.5, "slope_cm-1_per_GPa": 2.6, "kinetic_energy_and_motion": "Si 48%, Al 28%, Fe 25%"}, {"frequency_cm-1": 328, "symmetry": "B2u", "allowed_in": "infrared", "gruneisen_parameter": 1.92, "slope_cm-1_per_GPa": 3.3, "kinetic_energy_and_motion": "Fe 62%, Si 38%; stretches Fe–Si"}, {"frequency_cm-1": 329, "symmetry": "Ag", "allowed_in": "Raman", "gruneisen_parameter": 1.73, "slope_cm-1_per_GPa": 3.0, "kinetic_energy_and_motion": "Si 63%, Fe 35%; stretches Fe–Si"}, {"frequency_cm-1": 330, "symmetry": "B3g", "allowed_in": "Raman", "gruneisen_parameter": 1.68, "slope_cm-1_per_GPa": 2.9, "kinetic_energy_and_motion": "Si 43%, Al 35%, Fe 22%"}, {"frequency_cm-1": 344, "symmetry": "B1g", "allowed_in": "Raman", "gruneisen_parameter": 1.9, "slope_cm-1_per_GPa": 3.5, "kinetic_energy_and_motion": "Si 50%, Al 40%; stretches Fe–Si"}, {"frequency_cm-1": 348, "symmetry": "Ag", "allowed_in": "Raman", "gruneisen_parameter": 1.69, "slope_cm-1_per_GPa": 3.1, "kinetic_energy_and_motion": "Fe 52%, Si 43%; stretches Fe–Si"}, {"frequency_cm-1": 351, "symmetry": "Ag", "allowed_in": "Raman", "gruneisen_parameter": 1.74, "slope_cm-1_per_GPa": 3.2, "kinetic_energy_and_motion": "Fe 36%, Al 32%, Si 31%"}, {"frequency_cm-1": 381, "symmetry": "B1u", "allowed_in": "infrared", "gruneisen_parameter": 1.34, "slope_cm-1_per_GPa": 2.7, "kinetic_energy_and_motion": "Si 54%, Al 35%"}, {"frequency_cm-1": 385, "symmetry": "Au", "allowed_in": "neither Raman nor infrared", "gruneisen_parameter": 1.68, "slope_cm-1_per_GPa": 3.4, "kinetic_energy_and_motion": "Si 60%, Al 35%"}, {"frequency_cm-1": 392, "symmetry": "B3g", "allowed_in": "Raman", "gruneisen_parameter": 1.68, "slope_cm-1_per_GPa": 3.5, "kinetic_energy_and_motion": "Al 62%, Fe 20%, Si 18%"}, {"frequency_cm-1": 397, "symmetry": "Ag", "allowed_in": "Raman", "gruneisen_parameter": 1.62, "slope_cm-1_per_GPa": 3.4, "kinetic_energy_and_motion": "Al 76%, Si 24%"}, {"frequency_cm-1": 399, "symmetry": "B1u", "allowed_in": "infrared", "gruneisen_parameter": 1.67, "slope_cm-1_per_GPa": 3.5, "kinetic_energy_and_motion": "Si 72%, Al 19%; stretches Fe–Si and Si–Si"}, {"frequency_cm-1": 401, "symmetry": "B3u", "allowed_in": "infrared", "gruneisen_parameter": 1.71, "slope_cm-1_per_GPa": 3.6, "kinetic_energy_and_motion": "Si 53%, Al 43%"}, {"frequency_cm-1": 406, "symmetry": "B2u", "allowed_in": "infrared", "gruneisen_parameter": 1.44, "slope_cm-1_per_GPa": 3.1, "kinetic_energy_and_motion": "Al 44%, Si 43%"}, {"frequency_cm-1": 419, "symmetry": "B3g", "allowed_in": "Raman", "gruneisen_parameter": 1.2, "slope_cm-1_per_GPa": 2.7, "kinetic_energy_and_motion": "Si 81%, Al 15%; stretches Si–Si"}, {"frequency_cm-1": 422, "symmetry": "B1g", "allowed_in": "Raman", "gruneisen_parameter": 1.7, "slope_cm-1_per_GPa": 3.8, "kinetic_energy_and_motion": "Si 76%, Fe 24%; stretches Fe–Si"}, {"frequency_cm-1": 426, "symmetry": "B3u", "allowed_in": "infrared", "gruneisen_parameter": 1.72, "slope_cm-1_per_GPa": 3.9, "kinetic_energy_and_motion": "Si 73%, Fe 27%; stretches Fe–Si"}, {"frequency_cm-1": 427, "symmetry": "B2u", "allowed_in": "infrared", "gruneisen_parameter": 1.51, "slope_cm-1_per_GPa": 3.4, "kinetic_energy_and_motion": "Si 61%, Fe 23%, Al 15%; stretches Fe–Si"}, {"frequency_cm-1": 429, "symmetry": "Ag", "allowed_in": "Raman", "gruneisen_parameter": 1.32, "slope_cm-1_per_GPa": 3.0, "kinetic_energy_and_motion": "Si 59%, Al 36%; stretches Si–Si"}, {"frequency_cm-1": 455, "symmetry": "B2g", "allowed_in": "Raman", "gruneisen_parameter": 1.49, "slope_cm-1_per_GPa": 3.6, "kinetic_energy_and_motion": "Si 86%; stretches Fe–Si and Si–Si"}, {"frequency_cm-1": 457, "symmetry": "B1g", "allowed_in": "Raman", "gruneisen_parameter": 1.52, "slope_cm-1_per_GPa": 3.7, "kinetic_energy_and_motion": "Si 84%; stretches Fe–Si and Si–Si"}, {"frequency_cm-1": 478, "symmetry": "Ag", "allowed_in": "Raman", "gruneisen_parameter": 1.65, "slope_cm-1_per_GPa": 4.2, "kinetic_energy_and_motion": "Si 92%; stretches Fe–Si and Si–Si"}, {"frequency_cm-1": 479, "symmetry": "B2u", "allowed_in": "infrared", "gruneisen_parameter": 1.67, "slope_cm-1_per_GPa": 4.2, "kinetic_energy_and_motion": "Si 93%; stretches Fe–Si and Si–Si"}], "bulk_modulus_GPa": 190, "percent_change_of_axes_for_1_percent_of_volume": {"a": 0.26, "b": 0.36, "c": 0.37}}, "structure": {"cell": {"a": 3.626, "b": 12.121, "c": 9.977}, "sites": [["Fe", "4c", 0, 0.1471, 0.25], ["Fe", "8f", 0, 0.35, 0.1258], ["Al", "8f", 0, 0.4425, 0.6097], ["Si", "4c", 0, 0.7585, 0.25], ["Si", "4c", 0, 0.9539, 0.25], ["Si", "8f", 0, 0.1809, 0.0134]], "relaxed_in": "r²SCAN", "starting_structure": "a measured one from the Crystallography Open Database"}, "ground_state": {"method": "r²SCAN", "program": "dft", "energy_above_hull_meV_per_atom": 26, "magnetic_order": "none"}, "notes_on_the_results": {"notes": ["If it's really a metal, free electrons largely hide the infrared lines.", "A separate calculation of its harmonic spectrum, by frozen waves, found no imaginary mode at its own wavevectors."]}, "run_times": {"this_property": ["r²SCAN relaxation in a fixed cell, 6 runs (18 atoms, 432 k-points): from 17 s (2 steps) to 62 s (1 step) on 16 vCPUs, summing to 3.7 min.", "r²SCAN DFPT Γ-point phonons with their ground state, 3 runs (18 atoms, 432 k-points): 47 to 58 min each on 16 vCPUs (AMD EPYC), summing to 2.6 h.", "Together these used 42 vCPU-hours."]}}